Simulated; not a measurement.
{"formula": "AgAuF3", "space_group": "P2_1/c", "property": "electric field gradients and quadrupole couplings", "method": {"name": "r²SCAN", "program": "dft", "known_error": "These runs use's own PAW data, which differ from the ground state's."}, "notes": ["The gradients are for atoms at rest. Vzz is the tensor's principal value of largest size. A coupling is the size of eQVzz/h, for the isotope's tabulated quadrupole moment Q (Stone, IAEA, INDC(NDS)-0833, 2021). A site's number counts its element's sites in the structure's order.", "Spin–orbit coupling is left out, which can move the gradients at and beside Au. In our tests it moved some heavy elements' by next to nothing, and Bi's in Bi₂Se₃ by over half.", "The remaining notes are on the crystal's structure and ground state.", "r²SCAN puts Cu's and Ag's filled d levels too high, so such a compound's gap is typically 1 to 2 eV too narrow, and can close."], "structure": {"cell": {"a": 6.719, "b": 3.324, "c": 13.888, "beta": 107.95}, "sites": [["Ag", "4e", 0.1261, 0.1409, 0.1464], ["Au", "4e", 0.3853, 0.1817, 0.4218], ["F", "4e", 0.1481, 0.2363, 0.4757], ["F", "4e", 0.1873, 0.0044, 0.7984], ["F", "4e", 0.3944, 0.6389, 0.1427]], "relaxed_in": "r²SCAN", "starting_structure": "a calculated one from the Alexandria database"}, "values": {"sites": {"Ag": {"Vzz_1e21_V_per_m2": 6.43, "asymmetry": 0.35}, "Au": {"Vzz_1e21_V_per_m2": -7.45, "asymmetry": 0.66, "Vzz_axis": "at 84° to its shortest bond (to F)", "isotope": "197Au", "quadrupole_coupling_size_MHz": 98.5, "highest_NQR_line_MHz": 52.8}, "F1": {"Vzz_1e21_V_per_m2": 19.6, "asymmetry": 0.15}, "F2": {"Vzz_1e21_V_per_m2": 12.3, "asymmetry": 0.4}, "F3": {"Vzz_1e21_V_per_m2": 22.0, "asymmetry": 0.17}}}, "ground_state": {"method": "r²SCAN", "program": "dft", "energy_above_hull_meV_per_atom": 39, "magnetic_order": "none"}, "notes_on_the_results": {"notes": ["By Löwdin's projections in the DFT code, Au's d orbitals hold 9.16 electrons, and dxy + dx²−y² − (dxz + dyz)/2 − dz² is −0.60, with z along the axis of Vzz. These counts move charge from anions to cations, so they compare only between sites with like neighbours, and to about 0.03 electron. A positive imbalance makes Vzz more positive, but uneven p orbitals, which aren't counted, often outweigh it.", "The gradient at Au is less sure than the known error says. Those of linear gold(I) were 11 to 38% too small, and those of square-planar gold(III) up to 1.9 mm/s off, most of all where the measured one is near zero."]}, "run_times": {"this_property": ["r²SCAN single point with electric field gradients (20 atoms, 140 k-points): 96 s on 4 vCPUs (Intel Xeon).", "r²SCAN single point (20 atoms, 140 k-points): 13 s on 16 vCPUs (AMD EPYC).", "Together these used 9.9 vCPU-minutes."]}}